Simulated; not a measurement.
{"formula": "KLuP2O7", "space_group": "P2_1/c", "property": "lattice thermal conductivity", "of": {"temperature_K": 600}, "method": {"name": "the phonons' Boltzmann equation with three-phonon, four-phonon and isotope scattering, and wave-like tunnelling between branches, on forces from r²SCAN", "program": "The DFT code, phono3py 4.13 and FourPhonon 1.3, with our own scripts for the force constants", "known_error": "In our tests near 300 K, some in PBEsol, crystals that were too anharmonic for this method or had imaginary modes came out at 0.3 to 4 times the measured value."}, "notes": ["The crystal is taken as perfectly ordered, and any mixing of its elements on one kind of site, as in a solid solution, would usually lower the conductivity, and greatly if their masses differ widely.", "An element's sites are numbered in the order in which the structure lists them.", "Wavevectors q are in the reciprocal axes of the conventional cell.", "The remaining notes are on the crystal's structure and ground state.", "The gap in r²SCAN is typically 20 to 30% too narrow, by our tests."], "caution": "Some of these results are doubtful; see the notes after them.", "structure": {"cell": {"a": 7.559, "b": 10.808, "c": 8.566, "beta": 107.11}, "sites": [["K", "4e", 0.1727, 0.179, 0.0682], ["Lu", "4e", 0.2329, 0.5961, 0.2538], ["P", "4e", 0.1298, 0.6022, 0.815], ["P", "4e", 0.4441, 0.6428, 0.6934], ["O", "4e", 0.0116, -0.0004, 0.2122], ["O", "4e", 0.0708, 0.7294, 0.7404], ["O", "4e", 0.1337, 0.5965, 0.9913], ["O", "4e", 0.3384, 0.5764, 0.8104], ["O", "4e", 0.3306, 0.6141, 0.52], ["O", "4e", 0.3653, 0.0841, 0.7601], ["O", "4e", 0.4584, 0.7205, 0.2371]], "relaxed_in": "r²SCAN", "starting_structure": "a calculated one from the Materials Project"}, "values": {"conductivity_W_per_m_K": null}, "ground_state": {"method": "r²SCAN", "program": "dft", "energy_above_hull_meV_per_atom": 0, "magnetic_order": "none"}, "notes_on_the_results": {"notes": ["The conductivity isn't settled, since the calculation gives its phonons a mean width of 15.6% of their frequencies, counting none as over 100%, which is too wide for the method, whose limit is 8%. That width may be the method's error, since the crystal has stiff bonds, with phonons up to 1242 cm⁻¹, and where such bonds swing, as in a molecular ion, this method can overstate four-phonon scattering. Without four-phonon scattering, whose calculated rates are unsure once they are so high, the mean width would be 6.7%. The fitted force constants give no imaginary phonon.", "The solution itself came to 0.69 W/(m K), as a mean over directions. That and the figures below may be far off, and count as no values. In our tests, crystals that were too anharmonic mostly came out at 0.4 to 0.9 times their measured conductivities, but CuI at 4 times. The force constants were fitted to the forces in 70 randomly displaced supercells, with Born charges found by perturbation theory with r²SCAN.", "By direction, the solution came to 0.65 W/(m K) along a, 0.66 along b and 0.79 along c.", "The heat capacity is 2.37 MJ/(m³ K). In displacements as large as classical thermal motion's, the cubic forces are 19% of the harmonic ones. The strongest bonds set that figure, which says little of a loosely held atom. Over all the modes, most of which carry little heat, the phonons' widths are on average 15.6% of their frequencies, and would be 6.7% without four-phonon scattering. Four-phonon collisions make 48% of the scattering of those that carry the heat.", "Half of the heat is carried by phonons below 52 cm⁻¹, and nine tenths below 580, in a spectrum that reaches 1242 and whose widest gap runs from 756 to 911. Half is carried by free paths of over 0.78 nm, in modes that hold 1.5% of the heat capacity. Half is carried by phonons that are faster than 1.7 km/s, and half by those that live longer than 0.54 ps. These medians follow whichever modes still carry the heat, so more scattering can raise them.", "By frequency, in steps of 200 cm⁻¹ from zero, the shares of the heat are 76, 6, 9, 0, 4 and 4%, with 1% above 1200. By branch, counted from the lowest at each wavevector, the first 6 carry 16, 18, 13, 3, 1 and 1%, and the other 126 together 47%.", "These are the 8 modes with the largest shares of the heat on this mesh of 125 wavevectors, each with its number of equivalent wavevectors, its frequency, speed and lifetime, and their joint share: branch 2 at q = (0, 1/5, 0), ×2, 23 cm⁻¹, 3.5 km/s, 4.1 ps, 4.6%; branch 2 at q = (0, 1/5, 1/5), ×4, 31 cm⁻¹, 2.9 km/s, 1.8 ps, 3.1%; branch 2 at q = (1/5, 1/5, 0), ×4, 27 cm⁻¹, 2.2 km/s, 2.4 ps, 2.6%; branch 2 at q = (1/5, 0, 0), ×2, 33 cm⁻¹, 3.4 km/s, 1.5 ps, 2.5%; branch 1 at q = (1/5, 0, 0), ×2, 15 cm⁻¹, 1.9 km/s, 4.6 ps, 2.4%; branch 3 at q = (0, 1/5, 0), ×2, 29 cm⁻¹, 4.3 km/s, 1.1 ps, 1.8%; branch 3 at q = (1/5, 0, −1/5), ×2, 38 cm⁻¹, 3.9 km/s, 0.79 ps, 1.7%; branch 1 at q = (0, 1/5, 0), ×2, 12 cm⁻¹, 2.0 km/s, 4.7 ps, 1.6%. The modes nearest Γ also stand for the longer waves that the mesh misses, so their shares, and those of the lowest frequencies, depend on the mesh. The four-phonon rates are sampled at random, so the lifetime and share of a mode that is scattered mostly that way can be far off.", "It would be 28% higher without four-phonon scattering, the same with one isotope of each element, and the same by relaxation times. Tunnelling between modes gives 79% of it, or 0.55 W/(m K), which is left out of the shares of the heat above. Our own correction for the longest sound waves, which phono3py's mesh samples poorly, gives 2% of the conductivity. In grains of 100 nm, whose walls scatter every phonon, it is 0.69 W/(m K), or 100% as much. That includes 0.55 W/(m K) of tunnelling, which was calculated again with the walls' scattering added to the modes' widths. Of the heat in those grains, tunnelling aside, half is carried below 54 cm⁻¹ and nine tenths below 582, and the lowest three branches carry 46%. With tunnelling, the conductivity within such a grain is 0.65 W/(m K) along a, 0.65 along b and 0.78 along c. Tunnelling isn't calculated again for the mean values without four-phonon scattering and with one isotope of each element, but is held at 0.55 W/(m K).", "By the fitted force constants, the lowest optical mode at Γ is 47 cm⁻¹, with 47% of its kinetic energy on O (15% on O3 and 12% on O6), 23% on Lu, 16% on P (11% on P1) and 14% on K; and the lowest mode of the waves that double the cell, at q = (0, 1/2, 0), is 30 cm⁻¹, moving the atoms mostly along c, with 43% of its kinetic energy on Lu, 32% on O and 16% on P. Under 40 cm⁻¹ the fit can be off by tens of cm⁻¹, and can hide a weak instability. A mode can be low because its atoms are heavy, so these shares needn't show which atom is held most loosely.", "At 600 K its phonons are strongly damped. Heat then also shifts their frequencies, which is left out, and can change the value by a third or more. The widths and the four-phonon share may be too high, and the conductivity too low, since the crystal has stiff bonds, with phonons up to 1242 cm⁻¹, and where such bonds swing, as in a molecular ion, this method can overstate four-phonon scattering.", "A separate calculation of its harmonic spectrum, by frozen waves, found no imaginary mode at its own wavevectors."]}, "run_times": {"this_property": ["Drawing of randomly displaced supercells: 9 s on 4 vCPUs (Intel Xeon).", "r²SCAN single point, 74 runs: from 9 s (132 atoms, 1 k-point) to 96 s (220 atoms, 2 k-points) on 16 vCPUs, summing to 36 min.", "r²SCAN DFPT permittivity and Born charges with their ground state (44 atoms, 20 k-points, further k-points of its own for the field's response): 40 s on 16 vCPUs (AMD EPYC).", "phono3py and FourPhonon, phonon Boltzmann transport with three-phonon scattering and randomly sampled four-phonon processes, after a fit of force constants to given forces (44 atoms, 125 three-phonon q-points): 19 min on 16 vCPUs (AMD EPYC).", "Together these used 15 vCPU-hours."]}}